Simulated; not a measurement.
{"formula": "Sr2IrPdIn4", "space_group": "Amm2", "property": "Mössbauer parameters", "of": {"nucleus": "193Ir"}, "method": {"name": "r²SCAN", "program": "dft", "known_error": "These runs use's own PAW data, which differ from the ground state's."}, "notes": ["Spin–orbit coupling is left out, which can move the gradients at and beside Ir and In. In our tests it moved some heavy elements' by next to nothing, and Bi's in Bi₂Se₃ by over half."], "structure": {"cell": {"a": 7.949, "b": 4.485, "c": 10.986}, "sites": [["Sr", "2a", 0, 0, 0], ["Sr", "2b", 0.5, 0, 0.1179], ["Ir", "2a", 0, 0, 0.2779], ["Pd", "2b", 0.5, 0, 0.8403], ["In", "4c", 0.1926, 0, 0.7161], ["In", "4c", 0.3021, 0, 0.4034]], "relaxed_in": "r²SCAN", "starting_structure": "a calculated one from the Open Quantum Materials Database"}, "values": {"sites": {"Ir": {"isomer_shift_mm_per_s": 0.02, "quadrupole_splitting_mm_per_s": 2.52, "Vzz_1e21_V_per_m2": 16.2, "asymmetry": 0.23, "Vzz_axis": "along c (towards a neighbouring Sr)"}}}, "ground_state": {"method": "r²SCAN", "program": "dft", "energy_above_hull_meV_per_atom": 1, "magnetic_order": "none"}, "notes_on_the_results": {"notes": ["The parameters are for atoms at rest. Velocities are for the γ ray of 73 keV. The splitting has the sign of eQVzz, for the ground level's tabulated quadrupole moment Q of +751 mb (Stone, IAEA, INDC(NDS)-0833, 2021).", "By Löwdin's projections in the DFT code, Ir's d orbitals hold 8.27 electrons, and dxy + dx²−y² − (dxz + dyz)/2 − dz² is −0.13, with z along the axis of Vzz. These counts move charge from anions to cations, so they compare only between sites with like neighbours, and to about 0.03 electron. A positive imbalance makes Vzz more positive, but uneven p orbitals, which aren't counted, often outweigh it.", "The isomer shift is against Ir metal, from the density at the nucleus by a straight line that is fitted to the measured shifts of 7 sites. So few sites make the known error itself unsure, and five of them are complex ions, which we calculated in salts of our own choice."]}, "run_times": {"this_property": ["r²SCAN single point with electric field gradients (8 atoms, 2,160 k-points): 3.8 min on 4 vCPUs (Intel Xeon).", "r²SCAN single point with electric field gradients on a coarser k-mesh as a check (8 atoms, 960 k-points): 86 s on 4 vCPUs (Intel Xeon).", "r²SCAN single point (8 atoms, 480 k-points): 48 s on 4 vCPUs (AMD EPYC).", "Together these used 24 vCPU-minutes."]}}